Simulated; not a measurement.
{"film": "amorphous Ga–Zn oxide (Ga:Zn = 5:1)", "defect": "an oxygen vacancy", "method": "Plane-wave PAW DFT in VASP 6.6.1, with the potentials In_d, Ga_d_GW, Zn, O and H, at 450 eV, in a periodic amorphous cell of about 72 metal atoms, made self-consistent at the one k-point (¼, ¼, ¼). Each run begins with a rough one in PBEsol, which in a charged cell gives a BRMIX warning, as it starts from neutral atoms. Every run is a single point at a structure that r²SCAN relaxed in our DFT code, in a cell that a learned potential had quenched. A defect's structure is a minimum from a search about one site. It needn't be the lowest there, nor its charge the stable one. The cell has one defect for about 100 O, and a uniform background cancels any charge. Its O are matched to the perfect film's by the least movement, which also names any vacant site, and a distance from the defect is from the nearest of that site and its H. The O K edge is the absorption of X-rays by one O's 1s electron, in the dipole approximation, as the mean of three polarisations. The cell is made self-consistent, without spin, with a whole 1s electron or half of one taken from that O and from the cell, in the meta-GGA r²SCAN or LAK. With that density held, the empty levels are found at four special k-points. A line's energy is its level, plus the cost in total energy of the whole hole in the same functional, plus one constant for each method, which puts crystalline ZnO's highest peak at 537.6 eV, the median of seven published spectra, which span 1.1 eV. Lines are Gaussians, 1 eV wide at half height, and there are no vibrations or excitations of a second electron. Everything is for 528 to 548 eV. The edge is where the cross-section first reaches 0.25 Mb, the mean energy is weighted by it, and a peak is a maximum that stands out by 3% of the highest. An initial-state shift is the depth of r²SCAN's 1s level with no hole, less the mean in the perfect cell. For that, the levels of the half of the atoms that lie furthest from the defect are aligned with the perfect cell's. The O is the hydroxyl's, or at a vacancy the one within 4 Å whose level the vacancy changes most, up or down. It's compared with the O at the same site of the perfect film. A film's spectrum would be the mean over all its O. The initial-state shifts aren't corrected for the charged defect's periodic images or background. In, Ga and Zn count as bonded to O within 2.65, 2.35 and 2.5 Å, and to H within 2.45, 2.2 and 2.25, and H to O within 1.3.", "film's_making": "The film is modelled by 8 cubic, periodic and stoichiometric cells of 174 atoms, with no surface and no hydrogen of their own. A learned potential cooled each from a melt, at 10 K/ps from 1,900 to 700 K, at no pressure. r²SCAN relaxed the cells to zero pressure, though a cube keeps a shear stress of about 1 GPa, and aged them: it put a vacancy (neutral, and +2) or a proton at each O, or a hydride beside each metal atom, relaxed, undid that and relaxed again, and kept any form that was over 0.04 eV lower with no O–O or metal–metal bond. A wider search can still find lower ones. A sputtered or ALD film isn't made so, and its structure may differ.", "known_errors": "At three sites in r²SCAN with a whole hole, a 3×3×3 mesh in place of the four k-points changed the cross-section by 1% on average, and moved the edge and peaks by at most 0.1 eV, though a faint peak can come or go. No larger cell was tried, and no second code has repeated a spectrum.", "lab_check": "Six measured peaks of crystalline β-Ga₂O₃, In₂O₃ and Mg(OH)₂ were compared with our nearest ones. On the scale that we had fixed beforehand, from the highest peaks of ZnO and MgO, r²SCAN's with a whole hole were 1.0 eV off on average, or 30% of the peaks' spacing, which misses our bar of 15%. That matched different peaks of MgO, so after seeing the spectra we set the scale here on ZnO alone. On it the miss is 0.5 eV (15%) with a whole hole in either functional, which is no fresh test. Half a hole does as well on the oxides, but gives no separate first peak in the hydroxide. The heights weren't checked, and we found no measured spectrum of a film like these or of a defect.", "series": "O K edges: oxygen vacancies in amorphous Ga–Zn oxide (Ga:Zn = 5:1)", "cell": {"name": "cell 2, site 108, from a later search", "atoms_with_no_defect": "Ga60 Zn12 O102", "side_Å": 12.89, "film's_density_g/cm³": 5.2}, "charge": "+2", "metals_about_the_vacant_site_in_the_perfect_film": "Ga3Zn", "atoms_within_4_Å_of_the_defect_or_described_below,_by_their_numbers_in_this_cell,_xyz_in_Å": "the vacant site: 0.00 0.00 0.00; Zn 67: 2.03 -0.92 0.41; O 133: 0.69 -2.19 -0.50; O 157: -2.24 -0.35 -0.67; Ga 20: -2.04 -0.58 1.16; Ga 51: -0.25 2.21 1.10; O 85: -0.63 2.30 -0.71; O 119: -1.47 0.99 1.90; Ga 8: -1.65 1.19 -1.68; O 135: 1.45 -0.72 2.24; O 89: 1.51 1.89 1.50; O 123: -1.06 -1.93 1.90; O 142: 2.94 -0.10 -1.08; Ga 38: -0.35 -3.15 0.67; O 153: -0.75 0.69 -3.17; Ga 42: 0.43 -2.67 -2.26; Ga 12: 0.28 -1.71 3.23; Ga 10: 2.18 0.74 3.11; O 104: -1.17 -2.30 -3.00", "about_this_form": ["The film doesn't go back once this defect is undone, so its changes include a lasting rearrangement."], "O": "atom 133", "is": "the most changed O within 4 Å", "neighbours_(and_how_many_O_each_metal_has)": "Ga at 1.84 Å (4 O), Ga at 1.84 Å (4 O), Zn at 2.06 Å (4 O)", "from_the_defect_Å": 2.35, "in_the_perfect_film": "Ga at 1.83 Å (4 O), Ga at 1.87 Å (5 O), Zn at 2.07 Å (5 O)", "moved_from_there_Å": 0.48, "initial-state_shift_in_r²SCAN_eV": 0.32, "of_which_the_change_from_the_perfect_film_eV": 0.43, "absorption_in_the_perfect_film": {"cross-section_in_Mb_at_every_0.5_eV_from_528_eV": {"r²SCAN, whole hole": "0.00 0.00 0.00 0.00 0.00 0.00 0.00 0.01 0.06 0.17 0.36 0.61 0.88 1.04 1.10 1.00 0.88 0.93 1.15 1.31 1.11 0.80 0.70 0.66 0.53 0.43 0.36 0.34 0.36 0.34 0.32 0.31 0.29 0.28 0.28 0.30 0.32 0.33 0.36 0.37 0.38", "r²SCAN, half a hole": "0.00 0.00 0.00 0.00 0.00 0.00 0.01 0.03 0.08 0.16 0.27 0.43 0.63 0.85 0.99 0.94 0.87 0.97 1.30 1.57 1.38 1.09 1.11 1.03 0.82 0.63 0.53 0.50 0.46 0.42 0.40 0.37 0.36 0.35 0.36 0.36 0.36 0.39 0.39 0.41 0.42", "LAK, whole hole": "0.00 0.00 0.00 0.00 0.00 0.00 0.00 0.02 0.07 0.19 0.37 0.62 0.86 1.00 1.07 0.97 0.87 0.93 1.15 1.26 1.02 0.74 0.67 0.65 0.52 0.41 0.35 0.35 0.37 0.34 0.31 0.29 0.28 0.27 0.28 0.30 0.32 0.33 0.35 0.36 0.37"}, "peaks_in_eV_(and_Mb)": {"r²SCAN, whole hole": "535.0 (1.10), 537.5 (1.31)", "r²SCAN, half a hole": "535.1 (0.99), 537.5 (1.57)", "LAK, whole hole": "535.0 (1.07), 537.4 (1.26)"}, "edge_eV": {"r²SCAN, whole hole": 532.73, "r²SCAN, half a hole": 532.93, "LAK, whole hole": 532.68}, "mean_energy_eV": {"r²SCAN, whole hole": 538.58, "r²SCAN, half a hole": 539.05, "LAK, whole hole": 538.56}}, "absorption_with_the_defect": {"cross-section_in_Mb_at_every_0.5_eV_from_528_eV": {"r²SCAN, whole hole": "0.00 0.00 0.00 0.00 0.00 0.00 0.00 0.03 0.09 0.22 0.48 0.79 0.99 1.04 1.00 0.90 0.82 0.84 0.98 1.18 1.15 0.90 0.70 0.54 0.46 0.43 0.37 0.34 0.35 0.35 0.38 0.39 0.34 0.30 0.31 0.34 0.35 0.34 0.35 0.38 0.38", "r²SCAN, half a hole": "0.00 0.00 0.00 0.00 0.00 0.00 0.01 0.03 0.08 0.19 0.37 0.59 0.85 1.01 0.97 0.84 0.78 0.81 1.04 1.33 1.45 1.38 1.09 0.83 0.73 0.60 0.49 0.46 0.45 0.48 0.50 0.45 0.39 0.38 0.40 0.40 0.38 0.40 0.44 0.44 0.40", "LAK, whole hole": "0.00 0.00 0.00 0.00 0.00 0.00 0.00 0.03 0.10 0.25 0.54 0.84 1.00 1.00 0.96 0.87 0.79 0.83 0.98 1.12 1.05 0.83 0.66 0.52 0.44 0.41 0.36 0.33 0.35 0.35 0.37 0.37 0.32 0.29 0.31 0.34 0.33 0.32 0.34 0.38 0.38"}, "peaks_in_eV_(and_Mb)": {"r²SCAN, whole hole": "534.5 (1.04), 537.7 (1.21), 543.3 (0.40)", "r²SCAN, half a hole": "534.6 (1.01), 538.1 (1.45), 542.9 (0.50)", "LAK, whole hole": "534.2 (1.01), 537.6 (1.13), 543.2 (0.38)"}, "edge_eV": {"r²SCAN, whole hole": 532.57, "r²SCAN, half a hole": 532.69, "LAK, whole hole": 532.5}, "mean_energy_eV": {"r²SCAN, whole hole": 538.6, "r²SCAN, half a hole": 539.07, "LAK, whole hole": 538.54}}, "change_from_the_perfect_film_eV": {"edge": {"r²SCAN, whole hole": -0.16, "r²SCAN, half a hole": -0.24, "LAK, whole hole": -0.18}, "mean energy": {"r²SCAN, whole hole": 0.02, "r²SCAN, half a hole": 0.03, "LAK, whole hole": -0.02}}, "run_times": ["r²SCAN ground state, with core levels and field gradients, in VASP, 2 runs (173 to 174 atoms): 493 to 605 s each on 16 vCPUs (AMD EPYC, Intel Xeon).", "r²SCAN single point with a core hole, and its absorption at that density, in VASP, 2 runs (173 to 174 atoms): 2,688 to 3,580 s each on 16 vCPUs (AMD EPYC, Intel Xeon).", "r²SCAN single point with half a core hole, and its absorption at that density, in VASP, 2 runs (173 to 174 atoms): 2,377 to 2,397 s each on 16 vCPUs (AMD EPYC, Intel Xeon).", "LAK single point with a core hole, and its absorption at that density, in VASP, 2 runs (173 to 174 atoms): 1,232 to 3,940 s each on 16 vCPUs (AMD EPYC).", "LAK ground state, with core levels and field gradients, in VASP, 2 runs (173 to 174 atoms): 645 to 748 s each on 16 vCPUs (AMD EPYC)."]}